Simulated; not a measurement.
{"formula": "BaSrHf2O6", "space_group": "I-42m", "property": "second-order optical susceptibility", "method": {"name": "r²SCAN perturbation theory to third order, for the electrons at low frequency with the ions held", "program": "The DFT code, with our own scripts for the figures over directions", "known_error": "In our tests on 17 crystals with gaps over 1.5 eV in r²SCAN, a main entry was typically 15% from the one measured with infrared light and at worst 3 times it, in NaNO₂, and small entries were far rougher."}, "notes": ["The response has local fields but no excitons, and keeps r²SCAN's own gap, which is about 4.5 eV on its k-mesh, though a mesh can miss the band edges.", "d is half of χ⁽²⁾, in Voigt's notation with x, y and z along a, b and c. Symmetry, and Kleinman's at low frequency, gives the entries that aren't listed, and all change sign in the inverted crystal.", "A powder's d is Kurtz and Perry's root mean square over orientations, which ignores phase matching. The largest d is a size, without its sign.", "Miller's ratio is the powder's d over the cube of the mean linear susceptibility.", "The values leave out spin–orbit coupling.", "The remaining notes are on the crystal's structure and ground state.", "The gap in r²SCAN is typically 20 to 30% too narrow, by our tests."], "caution": "Some of these results are doubtful; see the notes after them.", "values": {"powder_d_pm_per_V": 0.47, "largest_d_with_pump_and_harmonic_polarised_alike_pm_per_V": 0.65, "light_polarised_for_that_d": "at θ = 55° from z and φ = 45° from x", "d_pm_per_V": {"d14": -0.56}, "refractive_indices_for_light_polarised": {"across c": 2.047, "along c": 2.065}, "miller_ratio_pm_per_V": 0.014}, "structure": {"cell": {"a": 5.824, "c": 8.34}, "sites": [["Ba", "2a", 0, 0, 0], ["Sr", "2b", 0, 0, 0.5], ["Hf", "4d", 0, 0.5, 0.25], ["O", "4c", 0, 0.5, 0], ["O", "8i", 0.212, 0.212, 0.2595]], "relaxed_in": "r²SCAN", "starting_structure": "a calculated one from the Alexandria database"}, "ground_state": {"method": "r²SCAN", "program": "dft", "energy_above_hull_meV_per_atom": 14, "magnetic_order": "none"}, "notes_on_the_results": {"notes": ["A vibration at Γ is imaginary, at 35i cm⁻¹, so in r²SCAN the crystal would distort, unless zero-point motion or heat holds it. The values are for the structure as it stands."]}, "run_times": {"this_property": ["r²SCAN DFPT Raman tensors and χ⁽²⁾ with their ground state (10 atoms, 3×3×3 k-mesh, 5×5×5 k-mesh for the density and further k-points of its own for the field's response): 88 s on 16 vCPUs (AMD EPYC)."]}}